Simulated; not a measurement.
{"formula": "Sr2MgSbO6", "space_group": "R-3", "property": "Mössbauer parameters", "of": {"nucleus": "121Sb"}, "method": {"name": "r²SCAN", "program": "dft", "known_error": "In our tests its isomer shifts missed 16 measured ones by 0.5 mm/s on average, and its quadrupole couplings missed 83 measured ones of various elements, three of them Sb's, by 10% in the median."}, "notes": ["The parameters are for atoms at rest. Velocities are for the γ ray of 37.13 keV. The coupling is eQVzz, for the ground level's tabulated quadrupole moment Q of −543 mb (Stone, IAEA, INDC(NDS)-0833, 2021).", "The hyperfine field rests on the calculated magnetic order, leaves out its orbital and dipolar parts, and isn't given as a value. At Sb in Pd₂MnSb it was 15% too large (Phys. Rev. C 13, OSTI 7362589).", "The isomer shift is against InSb, from the density at the nucleus by a straight line that is fitted to the measured shifts of 16 sites. In our tests that line put InSb itself at +0.47 mm/s, and not at zero. How well it ranks similar crystals hasn't been tested.", "Spin–orbit coupling is left out, which can move the gradients at and beside Sb. In our tests it moved some heavy elements' by next to nothing, and Bi's in Bi₂Se₃ by over half.", "The gradients are those of the magnetic state, whose order, uneven filling of the orbitals or slight distortion can give a site a gradient or an asymmetry that the structure's symmetry forbids.", "The remaining notes are on the crystal's structure and ground state.", "r²SCAN can give a metal moments that are too large, or that the real one lacks, and can choose the wrong order."], "caution": "The crystal's structure or ground state is in some doubt; see the notes after the results.", "structure": {"cell": {"a": 5.663, "c": 13.779}, "sites": [["Sr", "6c", 0, 0, 0.2499], ["Mg", "3a", 0, 0, 0], ["Sb", "3b", 0, 0, 0.5], ["O", "18f", 0.0071, 0.4711, 0.2485]], "relaxed_in": "r²SCAN", "starting_structure": "a calculated one from the Alexandria database"}, "values": {"sites": {"Sb": {"isomer_shift_mm_per_s": 8.83, "quadrupole_coupling_mm_per_s": -0.17, "Vzz_1e21_V_per_m2": 0.39, "asymmetry": 0.0, "Vzz_axis": "along c", "contact_hyperfine_field_T": null}}}, "ground_state": {"method": "r²SCAN", "program": "dft", "energy_above_hull_meV_per_atom": 36, "magnetic_order": "ferromagnetic"}, "notes_on_the_results": {"notes": ["At Sb the calculation gives a contact hyperfine field of −10.1 T, counted as positive along the crystal's net spin moment.", "By Löwdin's projections, Sb's valence shell holds 0.89 s and 1.79 p electrons, of which the p orbital along the axis of Vzz holds 0.60 electrons, and the two across it 0.60 each on average. These counts move charge from anions to cations, so they compare only between sites with like neighbours, and to about 0.03 electron. In our tests an imbalance of under 0.2 electron followed the gradient poorly. In a few test crystals an s electron was worth about −19 mm/s of shift, and a p electron +1.", "The remaining notes are on the crystal's structure and ground state.", "The crystal's relaxation began in space group P-1 with 10 atoms in the primitive cell, and ended within 0.03 Å of the higher symmetry of space group R-3.", "The crystal's carriers and moments are those of holes in its anions' p bands. A functional without exact exchange spreads such holes too far, and so can a hybrid on the same symmetric structure. A real crystal would probably trap them, on single anions or in bonds between two, and not be a magnetic metal."]}, "run_times": {"this_property": ["r²SCAN single point with electric field gradients, 2 runs (10 atoms, spin-polarised): 70 s (11×11×11 k-mesh) and 3.5 min (15×15×15 k-mesh) on 16 vCPUs (AMD EPYC).", "r²SCAN single point (10 atoms, 9×9×9 k-mesh, spin-polarised): 67 s on 16 vCPUs (AMD EPYC).", "Together these used 93 vCPU-minutes."]}}